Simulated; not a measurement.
{"formula": "Na2Zn(OH)4", "space_group": "P2_1/c", "property": "surface energy and band edges", "of": {"face": "(1 0 -1)", "termination": "NaO, with H at 0.11 Å beneath it as cut"}, "method": {"name": "r²SCAN on a slab, with HSE06 for the band edges that are marked so", "program": "dft", "known_error": "In our tests on ten faces, ionisation energies were on average 0.4 eV off in HSE06 and 0.8 in r²SCAN, and up to 1.1 and 1.7 too low (MgO), and seven faces' affinities 0.3 and 0.4 eV off on average, and up to 0.9 and 1.2; the surface energy is untested."}, "notes": ["The band edges are the crystal's own, and leave out the face's states in the gap.", "The cut breaks 18.5 Na–O (2.35 to 2.54 Å) bonds per nm², besides 3.7 H···O (2.12 Å) hydrogen bonds, for the two new faces together.", "The slab is bare and stoichiometric. A learned potential (PET-OMat) chose its cut and starting positions, from which r²SCAN relaxed it, with its middle held. A reconstruction may have been missed.", "The remaining notes are on the crystal's structure and ground state.", "The gap in r²SCAN is typically 20 to 30% too narrow, by our tests."], "caution": "The crystal's structure or ground state is in some doubt; see the notes after the results.", "structure": {"cell": {"a": 7.775, "b": 6.411, "c": 10.917, "beta": 129.75}, "sites": [["Na", "4e", 0.0084, 0.0607, 0.2825], ["Na", "4e", 0.4852, 0.75, 0.9932], ["Zn", "4e", 0.1845, 0.246, 0.6319], ["O", "4e", 0.1291, 0.7338, 0.9456], ["O", "4e", 0.182, 0.174, 0.9603], ["O", "4e", 0.3283, 0.0228, 0.2895], ["O", "4e", 0.3259, -0.0076, 0.7593], ["H", "4e", 0.2092, 0.6724, 0.0503], ["H", "4e", 0.1827, 0.0233, 0.973], ["H", "4e", 0.2673, 0.602, 0.7253], ["H", "4e", 0.4526, 0.5283, 0.2628]], "relaxed_in": "r²SCAN", "starting_structure": "a measured one from the Crystallography Open Database", "slab": {"atoms": 132, "thickness_A": 23.2, "surface_cell": {"a": 6.41, "b": 8.43, "gamma": 90.0}}}, "values": {"surface_energy_J_per_m2": 0.43, "ionisation_energy_eV": 5.6, "electron_affinity_eV": 1.65, "ionisation_energy_hse06_eV": 6.5, "electron_affinity_hse06_eV": 1.29, "gap_at_face_eV": 3.8, "filled_surface_states_above_valence_top_eV": 0.15, "tensile_surface_stress_averaged_over_directions_N_per_m": 0.1, "outer_atoms_move_out_from_slab_middle_A": {"Na": 0.09, "O": -0.07}}, "ground_state": {"method": "r²SCAN", "program": "dft", "energy_above_hull_meV_per_atom": 0, "magnetic_order": "none"}, "notes_on_the_results": {"notes": ["The remaining notes are on the crystal's structure and ground state.", "Its volume ends 5% smaller than in the measured structure from which it began, which is beyond the usual error."]}, "run_times": {"this_property": ["The learned potential PET-OMat, first guess at the structure, which DFT may not use (44 atoms): 12 s on 4 vCPUs (Intel Xeon).", "The learned potential PET-OMat, screening and relaxations of candidate slabs, 5 runs: from 3.1 min (at most 128 atoms, 1 face) to 19 min (at most 200 atoms, 8 faces) on 16 vCPUs, summing to 36 min.", "r²SCAN relaxation in a fixed cell, 8 runs (cell with vacuum): from 31 s (88 atoms, 6 k-points, 6 steps) to 87 s (132 atoms, 9 k-points, 5 steps) on 16 vCPUs (Intel Xeon), summing to 6.6 min.", "r²SCAN single point, 15 runs: from 11 s (44 atoms, 36 k-points) to 73 s (132 atoms, 12 k-points, cell with vacuum) on 16 vCPUs, summing to 7.0 min.", "r²SCAN single point with band energies, 4 runs (132 atoms, cell with vacuum): from 79 s (9 k-points, bands at 20 k-points) to 1.8 min (12 k-points, bands at 16 k-points) on 16 vCPUs (Intel Xeon), summing to 6.2 min.", "r²SCAN single point with band energies, 2 runs (44 atoms, bands at 1 k-point): 19 s (18 k-points) and 21 s (16 k-points) on 4 vCPUs (Intel Xeon).", "HSE06 single point with band energies (44 atoms, 18 k-points, bands at 2 k-points): 36 s on 16 vCPUs (Intel Xeon).", "HSE06 single point, 4 runs (88 atoms, 4 k-points, cell with vacuum): 74 s to 2.4 min each on 16 vCPUs (Intel Xeon), summing to 6.4 min.", "Together these used 17 vCPU-hours.", "These runs were for 4 cuts of its faces together."]}}